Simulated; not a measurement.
{"material": "HfN on ZnO(10-10)", "family": "contacts to zinc oxide and gallium oxide", "design": {"semiconductor": "ZnO", "face": "(10-10)", "contact": "HfN"}, "name": "HfN on ZnO(10-10)", "semiconductor": "ZnO", "semiconductor_face": "(10-10)", "contact": "HfN", "contact_structure": "rock salt", "contact_space_group": "Fm-3m", "spin": "none, so any magnetic order is left out", "terminating_element": null, "segregated_element": null, "method": "Periodic cells of alternating semiconductor and contact, each with two interfaces and its own orientation of the contact, which takes the strain. The learned potential PET-MAD chose each cell's endings and arrangement. Our DFT code then relaxed all but the semiconductor's middle in r²SCAN (PAW, 480 eV). A barrier joins r²SCAN's Fermi level to the bulk's HSE06 band edges through the electrostatic potential in that middle, with spin–orbit coupling in the valence edge. It and the interface energy are means of the cell's two interfaces. The interface energy is against the bulk semiconductor and the strained contact, whose strain energy is the learned potential's, at the chemical potentials given, which are in the middle of any range that is left free, and against the pure element for any added atoms. That with no reservoir has each cell at the potentials that favour it least, of those that the two crystals allow. A relaxation has settled once its forces are under 0.12 eV/Å and the next step promises under 0.03 eV, or once they are under 0.35 eV/Å and two steps have gained under 0.03 eV.", "check_against_measurements": {"summary": "This method failed its comparison with measurements on such contacts. Against published electron barriers of 28 contacts on ZnO and β-Ga₂O₃, it was 0.57 eV off (root mean square), and 0.28 eV too low on average. The difference between two contacts was 0.75 eV off, which is worse than the 0.25 eV of predicting none, as it makes barriers vary with the metal far more than measured ones do. Compounds and interface energies are unchecked. That comparison came before the search was made to favour stoichiometric faces, and a rerun of most of its cases was still worse than predicting none. The calculated gaps of ZnO and β-Ga₂O₃ are only 2.50 and 4.19 eV, against a measured 3.35 (as quoted in Allen's thesis, University of Canterbury, 2008) and 4.88 (as quoted by Mock et al., Physical Review B 96, 245205, 2017), so hole barriers are probably too low. So these values are this method's, and aren't known to be a real contact's.", "properties": {}}, "notes": ["every interface is clean and at 0 K; the search lets the outer 3 to 4 Å of each crystal mix, which for a reactive metal can take up most or all of the contact, as that may be only 11 Å thick", "the search is short and can miss the lowest arrangement, and the barriers have no image lowering or band bending", "the k-mesh is shifted to leave out the zone's centre, so states at a band's very edge aren't sampled; a negative barrier means that the Fermi level lies in the band, and its size is rough", "VASP supplied the band edges' small steps from the k-mesh to the true extrema, and the spin–orbit shift", "in choosing the cells, any more or less O than a stoichiometric face has was priced at whichever end of the semiconductor's range of chemical potentials favours it least"], "caution": "Some of these results are doubtful; see the notes after them.", "electron_barrier_eV": -0.2, "hole_barrier_eV": 2.7, "hse06_band_gap_eV": 2.5, "interface_energy_J_per_m2": -1.41, "interface_energy_with_no_reservoir_J_per_m2": 0.86, "values_are": "means over the cells", "cells_without_a_result": 0, "barrier_standard_error_eV": 0.19, "barrier_standard_error_is": "from the 0.27 eV by which such a contact's cells usually scatter", "chemical_potentials_against_the_elements_eV": {"Zn": -1.64, "O": -1.64, "Hf": -1.88, "N": -1.88}, "cells": [{"contact_face": "(111)", "contact_strains_percent": [1.2, -5.7], "area_angstrom2": 33.8, "formula": "Hf23N20O36Zn30", "electron_barrier_eV": -0.13, "hole_barrier_eV": 2.63, "interface_energy_J_per_m2": -3.01, "rough_electron_barriers_at_the_semiconductors_upper_and_lower_faces_from_the_field_in_its_middle_eV": [-0.25, -0.01], "k_mesh": [6, 6, 1], "largest_force_eV_per_angstrom": 0.087, "relaxation_settled": true, "thickest_mixed_layer_angstrom": 0.7, "contact_atoms": 43, "contact_atoms_over_3.6_angstrom_from_the_semiconductors": 26, "structure_from_the_learned_potential": {"lattice_angstrom": [[3.239, 5.226, 0.0], [-3.239, 5.226, 0.0], [0.208, -3.635, 39.046]], "species": ["Hf", "Hf", "Hf", "Hf", "N", "N", "N", "N", "Hf", "Hf", "O", "O", "O", "Hf", "O", "O", "Zn", "Zn", "O", "Zn", "Zn", "O", "O", "O", "Zn", "Zn", "O", "O", "Zn", "Zn", "Zn", "O", "Zn", "O", "Zn", "O", "Zn", "O", "Zn", "O", "Zn", "O", "Zn", "O", "Zn", "O", "Zn", "O", "Zn", "O", "Zn", "O", "Zn", "O", "Zn", "O", "Zn", "O", "Zn", "O", "Zn", "O", "O", "O", "Zn", "Zn", "Zn", "O", "Zn", "O", "O", "Zn", "Zn", "Hf", "O", "O", "O", "O", "Hf", "Hf", "Hf", "N", "N", "N", "N", "Hf", "Hf", "Hf", "Hf", "N", "N", "N", "N", "Hf", "Hf", "Hf", "Hf", "N", "N", "N", "N", "Hf", "Hf", "Hf", "Hf", "N", "N", "N", "N"], "cartesian_positions_angstrom": [[-1.853, 4.713, -15.875], [1.438, 4.672, -15.824], [-0.128, 2.1, -15.82], [-0.219, 7.32, -15.762], [-1.739, 2.938, -14.7], [1.443, 2.906, -14.669], [2.955, 5.577, -14.64], [-0.179, 5.514, -14.552], [1.526, 6.392, -13.25], [-1.018, 4.196, -12.944], [0.449, 8.046, -12.393], [-0.323, 2.358, -12.336], [1.018, 4.689, -12.215], [-1.519, 7.803, -12.191], [-1.585, 5.774, -11.906], [1.664, 3.033, -10.224], [1.558, 4.997, -10.052], [-1.649, 4.887, -9.935], [-0.076, 0.608, -9.36], [-0.294, 2.62, -9.381], [0.312, 7.854, -9.355], [0.007, 5.859, -9.314], [0.009, 3.23, -7.495], [0.0, 8.472, -7.475], [-0.019, 10.451, -7.429], [0.002, 5.213, -7.41], [-1.63, 5.85, -6.54], [1.614, 5.871, -6.524], [-1.615, 7.836, -6.558], [1.624, 7.857, -6.523], [1.62, 5.22, -4.65], [1.62, 3.241, -4.684], [-1.621, 5.235, -4.655], [-1.618, 3.254, -4.668], [0.0, 2.62, -3.74], [0.0, 0.64, -3.74], [0.0, 7.846, -3.74], [0.0, 5.866, -3.74], [0.0, 0.008, -1.87], [0.0, 8.479, -1.87], [0.0, 5.233, -1.87], [0.0, 3.253, -1.87], [1.619, 2.62, -0.935], [-1.619, 5.866, -0.935], [-1.619, 2.62, -0.935], [1.619, 5.866, -0.935], [-1.619, 5.233, 0.935], [-1.619, 3.253, 0.935], [1.619, 5.233, 0.935], [1.619, 3.253, 0.935], [0.0, 7.846, 1.87], [0.0, 5.866, 1.87], [0.0, 2.62, 1.87], [0.0, 0.64, 1.87], [0.0, 5.233, 3.74], [0.0, 3.253, 3.74], [0.0, 0.008, 3.74], [0.0, 8.479, 3.74], [-1.626, 2.607, 4.625], [1.622, 5.85, 4.721], [1.626, 2.606, 4.624], [-1.622, 5.85, 4.72], [1.646, 3.25, 6.483], [-1.641, 3.252, 6.484], [1.667, 5.226, 6.586], [-1.667, 5.228, 6.587], [0.002, 2.553, 7.24], [-0.001, 5.89, 7.553], [0.002, 7.892, 7.521], [-0.001, 0.635, 7.643], [0.009, 3.322, 9.054], [0.01, 5.253, 9.304], [0.014, 9.399, 9.305], [0.017, 2.222, 10.611], [0.016, 0.201, 10.996], [0.016, 5.513, 11.223], [1.716, 2.942, 11.298], [-1.683, 2.94, 11.298], [1.72, 4.7, 12.542], [0.019, 7.376, 12.544], [-1.68, 4.7, 12.542], [0.021, 5.596, 13.82], [0.022, 0.383, 13.83], [1.715, 3.04, 13.927], [-1.676, 3.041, 13.928], [0.018, 3.83, 15.117], [1.672, 6.477, 15.125], [-1.636, 6.476, 15.127], [0.019, 9.093, 15.242], [0.02, 2.089, 16.488], [-1.567, 4.712, 16.5], [1.608, 4.712, 16.499], [0.021, 7.286, 16.49], [0.019, 5.542, 17.85], [1.636, 2.929, 17.843], [-1.603, 2.928, 17.844], [0.015, 0.318, 17.851], [1.639, 6.376, 19.181], [0.018, 8.984, 19.177], [0.019, 3.758, 19.176], [-1.6, 6.378, 19.177], [-1.601, 4.596, 20.509], [0.017, 1.98, 20.498], [0.017, 7.205, 20.507], [1.635, 4.592, 20.506], [0.018, 5.422, 21.878], [1.62, 2.823, 21.868], [-1.577, 2.829, 21.859], [0.005, 0.22, 21.862]]}, "structure_relaxed_in_r2scan": {"lattice_angstrom": [[3.239, 5.226, 0.0], [-3.239, 5.226, 0.0], [0.194, -3.629, 39.025]], "species": ["Hf", "Hf", "Hf", "Hf", "N", "N", "N", "N", "Hf", "Hf", "O", "O", "O", "Hf", "O", "O", "Zn", "Zn", "O", "Zn", "Zn", "O", "O", "O", "Zn", "Zn", "O", "O", "Zn", "Zn", "Zn", "O", "Zn", "O", "Zn", "O", "Zn", "O", "Zn", "O", "Zn", "O", "Zn", "O", "Zn", "O", "Zn", "O", "Zn", "O", "Zn", "O", "Zn", "O", "Zn", "O", "Zn", "O", "Zn", "O", "Zn", "O", "O", "O", "Zn", "Zn", "Zn", "O", "Zn", "O", "O", "Zn", "Zn", "Hf", "O", "O", "O", "O", "Hf", "Hf", "Hf", "N", "N", "N", "N", "Hf", "Hf", "Hf", "Hf", "N", "N", "N", "N", "Hf", "Hf", "Hf", "Hf", "N", "N", "N", "N", "Hf", "Hf", "Hf", "Hf", "N", "N", "N", "N"], "cartesian_positions_angstrom": [[-1.856, 4.778, -15.86], [1.447, 4.728, -15.822], [-0.133, 2.154, -15.82], [-0.214, 7.383, -15.757], [-1.723, 2.986, -14.68], [1.44, 2.961, -14.636], [2.969, 5.631, -14.631], [-0.156, 5.572, -14.525], [1.548, 6.422, -13.236], [-0.963, 4.218, -12.96], [0.471, 8.06, -12.357], [-0.297, 2.386, -12.312], [1.073, 4.713, -12.188], [-1.491, 7.796, -12.209], [-1.568, 5.759, -11.87], [1.668, 3.026, -10.207], [1.546, 5.0, -10.107], [-1.65, 4.931, -9.954], [-0.097, 0.62, -9.37], [-0.273, 2.631, -9.39], [0.28, 7.867, -9.348], [0.02, 5.874, -9.308], [0.01, 3.235, -7.476], [-0.006, 8.481, -7.454], [-0.027, 10.459, -7.451], [0.002, 5.215, -7.426], [-1.635, 5.85, -6.543], [1.611, 5.876, -6.518], [-1.619, 7.831, -6.558], [1.622, 7.861, -6.53], [1.62, 5.22, -4.659], [1.619, 3.243, -4.674], [-1.621, 5.235, -4.666], [-1.618, 3.258, -4.66], [0.0, 2.62, -3.74], [0.0, 0.64, -3.74], [0.0, 7.846, -3.74], [0.0, 5.866, -3.74], [0.0, 0.008, -1.87], [0.0, 8.479, -1.87], [0.0, 5.233, -1.87], [0.0, 3.253, -1.87], [1.619, 2.62, -0.935], [-1.619, 5.866, -0.935], [-1.619, 2.62, -0.935], [1.619, 5.866, -0.935], [-1.619, 5.233, 0.935], [-1.619, 3.253, 0.935], [1.619, 5.233, 0.935], [1.619, 3.253, 0.935], [0.0, 7.846, 1.87], [0.0, 5.866, 1.87], [0.0, 2.62, 1.87], [0.0, 0.64, 1.87], [0.0, 5.233, 3.74], [0.0, 3.253, 3.74], [0.0, 0.008, 3.74], [0.0, 8.479, 3.74], [-1.629, 2.602, 4.636], [1.621, 5.847, 4.712], [1.629, 2.602, 4.636], [-1.621, 5.847, 4.712], [1.653, 3.252, 6.475], [-1.646, 3.252, 6.475], [1.671, 5.221, 6.599], [-1.666, 5.222, 6.6], [0.003, 2.557, 7.242], [0.003, 5.901, 7.555], [0.003, 7.911, 7.562], [0.002, 0.639, 7.64], [0.013, 3.335, 9.037], [0.011, 5.268, 9.318], [0.01, 9.427, 9.362], [0.017, 2.245, 10.6], [0.016, 0.222, 10.983], [0.015, 5.511, 11.224], [1.7, 2.96, 11.309], [-1.666, 2.951, 11.311], [1.712, 4.719, 12.567], [0.013, 7.409, 12.577], [-1.684, 4.718, 12.566], [0.014, 5.64, 13.855], [0.017, 0.413, 13.861], [1.718, 3.068, 13.945], [-1.685, 3.069, 13.948], [0.016, 3.848, 15.108], [1.666, 6.497, 15.128], [-1.634, 6.498, 15.135], [0.016, 9.121, 15.294], [0.014, 2.112, 16.52], [-1.578, 4.743, 16.518], [1.603, 4.737, 16.521], [0.008, 7.333, 16.505], [0.014, 5.578, 17.852], [1.624, 2.973, 17.865], [-1.608, 2.971, 17.867], [0.002, 0.363, 17.876], [1.626, 6.426, 19.188], [0.008, 9.038, 19.162], [0.023, 3.81, 19.213], [-1.6, 6.429, 19.167], [-1.605, 4.642, 20.524], [0.009, 2.031, 20.489], [0.022, 7.257, 20.528], [1.639, 4.643, 20.506], [0.011, 5.462, 21.882], [1.611, 2.88, 21.872], [-1.583, 2.885, 21.871], [-0.003, 0.276, 21.859]]}}, {"contact_face": "(311)", "contact_strains_percent": [1.2, -1.5], "area_angstrom2": 67.7, "formula": "Hf36N40O68Zn68", "electron_barrier_eV": -0.27, "hole_barrier_eV": 2.77, "interface_energy_J_per_m2": 0.18, "rough_electron_barriers_at_the_semiconductors_upper_and_lower_faces_from_the_field_in_its_middle_eV": [-0.13, -0.41], "k_mesh": [4, 4, 1], "largest_force_eV_per_angstrom": 0.091, "relaxation_settled": true, "thickest_mixed_layer_angstrom": 0.0, "contact_atoms": 76, "contact_atoms_over_3.6_angstrom_from_the_semiconductors": 44, "structure_from_the_learned_potential": {"lattice_angstrom": [[6.478, 0.0, 0.0], [0.0, 10.451, 0.0], [1.626, -4.61, 37.52]], "species": ["N", "N", "N", "N", "Hf", "Hf", "Hf", "Hf", "N", "N", "N", "N", "Hf", "Hf", "Hf", "Hf", "N", "N", "N", "N", "O", "O", "O", "O", "Zn", "Zn", "Zn", "Zn", "O", "O", "O", "O", "Zn", "Zn", "Zn", "Zn", "O", "O", "O", "O", "Zn", "Zn", "Zn", "Zn", "O", "O", "O", "O", "Zn", "Zn", "Zn", "Zn", "Zn", "O", "Zn", "O", "Zn", "O", "Zn", "O", "Zn", "O", "Zn", "O", "Zn", "O", "Zn", "O", "Zn", "O", "Zn", "O", "Zn", "O", "Zn", "O", "Zn", "O", "Zn", "O", "Zn", "O", "Zn", "O", "Zn", "O", "Zn", "O", "Zn", "O", "Zn", "O", "Zn", "O", "Zn", "O", "Zn", "O", "Zn", "O", "Zn", "O", "Zn", "O", "Zn", "O", "Zn", "O", "Zn", "O", "Zn", "O", "Zn", "O", "Zn", "O", "Zn", "Zn", "Zn", "Zn", "O", "O", "O", "O", "Zn", "Zn", "Zn", "Zn", "O", "O", "O", "O", "Zn", "Zn", "Zn", "Zn", "O", "O", "O", "O", "Zn", "Zn", "Zn", "Zn", "O", "O", "O", "O", "Zn", "Zn", "Zn", "Zn", "O", "O", "O", "O", "N", "N", "N", "N", "Hf", "Hf", "Hf", "Hf", "N", "N", "N", "N", "Hf", "Hf", "Hf", "Hf", "N", "N", "N", "N", "Hf", "Hf", "Hf", "Hf", "N", "N", "N", "N", "Hf", "Hf", "Hf", "Hf", "N", "N", "N", "N", "Hf", "Hf", "Hf", "Hf", "N", "N", "N", "N", "Hf", "Hf", "Hf", "Hf", "N", "N", "N", "N", "Hf", "Hf", "Hf", "Hf"], "cartesian_positions_angstrom": [[2.422, 4.438, -14.524], [5.661, 4.438, -14.523], [4.053, 9.664, -14.523], [0.814, 9.664, -14.523], [5.675, 0.617, -13.804], [2.436, 0.617, -13.804], [4.036, 5.842, -13.804], [0.798, 5.842, -13.804], [5.676, 7.284, -13.255], [4.037, 2.059, -13.255], [2.437, 7.284, -13.255], [0.798, 2.059, -13.255], [4.096, 8.616, -12.316], [0.857, 8.616, -12.316], [2.38, 3.391, -12.315], [5.618, 3.391, -12.315], [5.693, 9.95, -12.027], [2.454, 9.95, -12.027], [0.781, 4.724, -12.028], [4.019, 4.724, -12.028], [4.309, 7.822, -10.464], [5.401, 2.599, -10.463], [2.162, 2.599, -10.463], [1.07, 7.822, -10.464], [1.1, 5.608, -10.342], [2.135, 0.383, -10.341], [5.374, 0.383, -10.341], [4.338, 5.608, -10.342], [3.765, 0.525, -9.281], [5.946, 5.75, -9.28], [2.708, 5.75, -9.28], [0.527, 0.525, -9.281], [5.936, 7.777, -9.286], [2.697, 7.777, -9.286], [3.776, 2.552, -9.286], [0.537, 2.552, -9.286], [3.381, 3.207, -7.534], [6.334, 8.432, -7.534], [3.096, 8.432, -7.534], [0.142, 3.207, -7.534], [3.374, 10.4, -7.43], [3.101, 5.175, -7.429], [0.135, 10.4, -7.43], [6.34, 5.175, -7.429], [1.756, 0.603, -6.536], [4.995, 0.603, -6.536], [1.481, 5.829, -6.535], [4.719, 5.829, -6.535], [1.481, 7.801, -6.523], [4.996, 2.576, -6.523], [4.72, 7.801, -6.523], [1.757, 2.575, -6.523], [4.863, 0.0, -4.639], [4.846, 8.469, -4.704], [4.853, 5.226, -4.638], [4.87, 3.244, -4.704], [1.624, 0.0, -4.639], [1.607, 8.469, -4.704], [1.615, 5.226, -4.638], [1.632, 3.244, -4.704], [3.239, 7.846, -3.74], [3.239, 5.866, -3.74], [3.239, 2.62, -3.74], [3.239, 0.64, -3.74], [6.478, 7.846, -3.74], [6.478, 5.866, -3.74], [6.478, 2.62, -3.74], [6.478, 0.64, -3.74], [6.478, 0.008, -1.87], [6.478, 8.479, -1.87], [6.478, 5.233, -1.87], [6.478, 3.253, -1.87], [3.239, 0.008, -1.87], [3.239, 8.479, -1.87], [3.239, 5.233, -1.87], [3.239, 3.253, -1.87], [4.858, 7.846, -0.935], [4.858, 5.866, -0.935], [4.858, 2.62, -0.935], [4.858, 0.64, -0.935], [1.619, 7.846, -0.935], [1.619, 5.866, -0.935], [1.619, 2.62, -0.935], [1.619, 0.64, -0.935], [1.619, 0.008, 0.935], [1.619, 8.479, 0.935], [1.619, 5.233, 0.935], [1.619, 3.253, 0.935], [4.858, 0.008, 0.935], [4.858, 8.479, 0.935], [4.858, 5.233, 0.935], [4.858, 3.253, 0.935], [6.478, 7.846, 1.87], [6.478, 5.866, 1.87], [6.478, 2.62, 1.87], [6.478, 0.64, 1.87], [3.239, 7.846, 1.87], [3.239, 5.866, 1.87], [3.239, 2.62, 1.87], [3.239, 0.64, 1.87], [3.239, 0.008, 3.74], [3.239, 8.479, 3.74], [3.239, 5.233, 3.74], [3.239, 3.253, 3.74], [6.478, 0.008, 3.74], [6.478, 8.479, 3.74], [6.478, 5.233, 3.74], [6.478, 3.253, 3.74], [1.618, 7.843, 4.65], [1.62, 5.863, 4.683], [1.621, 2.617, 4.65], [1.618, 0.637, 4.683], [4.857, 7.843, 4.65], [4.859, 5.863, 4.683], [4.859, 2.617, 4.65], [4.857, 0.637, 4.683], [4.872, 5.207, 6.518], [1.633, 5.207, 6.518], [1.608, 10.432, 6.518], [4.847, 10.432, 6.517], [1.658, 3.229, 6.545], [4.896, 3.229, 6.545], [1.586, 8.454, 6.545], [4.825, 8.454, 6.545], [0.039, 2.585, 7.44], [3.278, 2.585, 7.44], [6.444, 7.811, 7.44], [3.205, 7.811, 7.44], [3.227, 0.605, 7.487], [0.013, 5.831, 7.487], [3.252, 5.831, 7.487], [6.466, 0.605, 7.487], [0.051, 5.155, 9.293], [3.289, 5.155, 9.293], [3.194, 10.382, 9.294], [6.433, 10.382, 9.294], [0.123, 3.186, 9.343], [3.126, 8.412, 9.344], [3.361, 3.186, 9.343], [6.365, 8.412, 9.344], [1.732, 2.563, 10.266], [1.517, 7.789, 10.265], [4.971, 2.563, 10.266], [4.756, 7.789, 10.265], [1.591, 0.572, 10.308], [1.653, 5.798, 10.308], [4.83, 0.572, 10.308], [4.892, 5.798, 10.308], [2.128, 5.156, 12.04], [5.367, 5.156, 12.04], [1.121, 10.383, 12.04], [4.36, 10.383, 12.04], [2.237, 3.26, 12.052], [5.476, 3.26, 12.052], [1.02, 8.486, 12.052], [4.259, 8.486, 12.052], [5.705, 6.251, 13.549], [2.466, 6.251, 13.549], [0.785, 1.025, 13.55], [4.024, 1.025, 13.55], [2.401, 2.389, 13.813], [5.64, 2.388, 13.813], [0.849, 7.614, 13.812], [4.088, 7.614, 13.812], [4.046, 3.69, 14.802], [0.807, 3.69, 14.802], [5.687, 8.915, 14.802], [2.448, 8.915, 14.802], [4.047, 10.365, 15.362], [0.808, 10.365, 15.362], [5.681, 5.139, 15.363], [2.442, 5.139, 15.363], [4.062, 6.535, 16.072], [0.823, 6.535, 16.072], [2.433, 1.309, 16.073], [5.672, 1.309, 16.073], [2.438, 7.943, 16.819], [5.677, 7.943, 16.819], [4.05, 2.717, 16.819], [0.812, 2.717, 16.819], [5.675, 4.158, 17.439], [2.436, 4.158, 17.439], [0.819, 9.383, 17.439], [4.058, 9.383, 17.439], [4.054, 5.553, 18.19], [0.816, 5.553, 18.19], [5.671, 0.327, 18.19], [2.432, 0.327, 18.19], [0.816, 1.758, 18.845], [4.055, 1.758, 18.845], [2.437, 6.984, 18.845], [5.676, 6.984, 18.845], [5.672, 3.183, 19.534], [2.433, 3.183, 19.534], [0.814, 8.409, 19.534], [4.053, 8.409, 19.534], [2.435, 9.833, 20.222], [5.674, 9.833, 20.222], [4.056, 4.608, 20.222], [0.817, 4.608, 20.222], [0.812, 0.813, 20.88], [4.051, 0.813, 20.88], [2.434, 6.039, 20.88], [5.673, 6.039, 20.88], [4.054, 7.432, 21.627], [0.815, 7.432, 21.627], [5.676, 2.207, 21.627], [2.437, 2.207, 21.627], [2.428, 8.872, 22.241], [5.667, 8.872, 22.241], [4.056, 3.647, 22.241], [0.817, 3.647, 22.241]]}, "structure_relaxed_in_r2scan": {"lattice_angstrom": [[6.478, 0.0, 0.0], [0.0, 10.451, 0.0], [1.626, -4.606, 37.504]], "species": ["N", "N", "N", "N", "Hf", "Hf", "Hf", "Hf", "N", "N", "N", "N", "Hf", "Hf", "Hf", "Hf", "N", "N", "N", "N", "O", "O", "O", "O", "Zn", "Zn", "Zn", "Zn", "O", "O", "O", "O", "Zn", "Zn", "Zn", "Zn", "O", "O", "O", "O", "Zn", "Zn", "Zn", "Zn", "O", "O", "O", "O", "Zn", "Zn", "Zn", "Zn", "Zn", "O", "Zn", "O", "Zn", "O", "Zn", "O", "Zn", "O", "Zn", "O", "Zn", "O", "Zn", "O", "Zn", "O", "Zn", "O", "Zn", "O", "Zn", "O", "Zn", "O", "Zn", "O", "Zn", "O", "Zn", "O", "Zn", "O", "Zn", "O", "Zn", "O", "Zn", "O", "Zn", "O", "Zn", "O", "Zn", "O", "Zn", "O", "Zn", "O", "Zn", "O", "Zn", "O", "Zn", "O", "Zn", "O", "Zn", "O", "Zn", "O", "Zn", "O", "Zn", "Zn", "Zn", "Zn", "O", "O", "O", "O", "Zn", "Zn", "Zn", "Zn", "O", "O", "O", "O", "Zn", "Zn", "Zn", "Zn", "O", "O", "O", "O", "Zn", "Zn", "Zn", "Zn", "O", "O", "O", "O", "Zn", "Zn", "Zn", "Zn", "O", "O", "O", "O", "N", "N", "N", "N", "Hf", "Hf", "Hf", "Hf", "N", "N", "N", "N", "Hf", "Hf", "Hf", "Hf", "N", "N", "N", "N", "Hf", "Hf", "Hf", "Hf", "N", "N", "N", "N", "Hf", "Hf", "Hf", "Hf", "N", "N", "N", "N", "Hf", "Hf", "Hf", "Hf", "N", "N", "N", "N", "Hf", "Hf", "Hf", "Hf", "N", "N", "N", "N", "Hf", "Hf", "Hf", "Hf"], "cartesian_positions_angstrom": [[2.423, 4.465, -14.536], [5.662, 4.465, -14.536], [4.053, 9.69, -14.537], [0.814, 9.69, -14.537], [5.678, 0.632, -13.807], [2.439, 0.632, -13.807], [4.036, 5.856, -13.806], [0.798, 5.856, -13.806], [5.678, 7.334, -13.277], [4.037, 2.108, -13.275], [2.439, 7.334, -13.277], [0.798, 2.108, -13.275], [4.094, 8.626, -12.337], [0.855, 8.626, -12.337], [2.382, 3.4, -12.338], [5.621, 3.4, -12.338], [5.694, 9.978, -12.041], [2.456, 9.978, -12.041], [0.782, 4.753, -12.041], [4.02, 4.753, -12.041], [4.324, 7.866, -10.467], [5.391, 2.641, -10.467], [2.153, 2.641, -10.467], [1.085, 7.866, -10.467], [1.112, 5.665, -10.386], [2.126, 0.44, -10.387], [5.364, 0.44, -10.387], [4.351, 5.665, -10.386], [3.758, 0.559, -9.294], [5.958, 5.784, -9.293], [2.719, 5.784, -9.293], [0.519, 0.559, -9.294], [5.953, 7.806, -9.302], [2.714, 7.806, -9.302], [3.763, 2.581, -9.302], [0.524, 2.581, -9.302], [3.372, 3.22, -7.528], [6.344, 8.446, -7.528], [3.105, 8.446, -7.528], [0.134, 3.22, -7.528], [3.371, 10.419, -7.462], [3.106, 5.194, -7.462], [0.132, 10.419, -7.462], [6.344, 5.194, -7.462], [1.754, 0.613, -6.537], [4.993, 0.613, -6.537], [1.484, 5.839, -6.536], [4.723, 5.839, -6.537], [1.493, 7.81, -6.534], [4.984, 2.584, -6.534], [4.732, 7.81, -6.534], [1.745, 2.584, -6.534], [4.863, 0.002, -4.657], [4.846, 8.47, -4.696], [4.853, 5.228, -4.657], [4.871, 3.245, -4.696], [1.624, 0.002, -4.657], [1.607, 8.47, -4.696], [1.614, 5.228, -4.657], [1.632, 3.245, -4.696], [3.239, 7.846, -3.74], [3.239, 5.866, -3.74], [3.239, 2.62, -3.74], [3.239, 0.64, -3.74], [6.478, 7.846, -3.74], [6.478, 5.866, -3.74], [6.478, 2.62, -3.74], [6.478, 0.64, -3.74], [6.478, 0.008, -1.87], [6.478, 8.479, -1.87], [6.478, 5.233, -1.87], [6.478, 3.253, -1.87], [3.239, 0.008, -1.87], [3.239, 8.479, -1.87], [3.239, 5.233, -1.87], [3.239, 3.253, -1.87], [4.858, 7.846, -0.935], [4.858, 5.866, -0.935], [4.858, 2.62, -0.935], [4.858, 0.64, -0.935], [1.619, 7.846, -0.935], [1.619, 5.866, -0.935], [1.619, 2.62, -0.935], [1.619, 0.64, -0.935], [1.619, 0.008, 0.935], [1.619, 8.479, 0.935], [1.619, 5.233, 0.935], [1.619, 3.253, 0.935], [4.858, 0.008, 0.935], [4.858, 8.479, 0.935], [4.858, 5.233, 0.935], [4.858, 3.253, 0.935], [6.478, 7.846, 1.87], [6.478, 5.866, 1.87], [6.478, 2.62, 1.87], [6.478, 0.64, 1.87], [3.239, 7.846, 1.87], [3.239, 5.866, 1.87], [3.239, 2.62, 1.87], [3.239, 0.64, 1.87], [3.239, 0.008, 3.74], [3.239, 8.479, 3.74], [3.239, 5.233, 3.74], [3.239, 3.253, 3.74], [6.478, 0.008, 3.74], [6.478, 8.479, 3.74], [6.478, 5.233, 3.74], [6.478, 3.253, 3.74], [1.618, 7.84, 4.66], [1.621, 5.86, 4.681], [1.621, 2.615, 4.66], [1.618, 0.634, 4.681], [4.857, 7.84, 4.66], [4.86, 5.86, 4.681], [4.859, 2.615, 4.66], [4.857, 0.634, 4.681], [4.873, 5.205, 6.529], [1.634, 5.206, 6.529], [1.607, 10.431, 6.529], [4.846, 10.431, 6.529], [1.653, 3.227, 6.544], [4.891, 3.227, 6.544], [1.589, 8.453, 6.545], [4.828, 8.453, 6.545], [0.034, 2.586, 7.459], [3.273, 2.586, 7.459], [6.446, 7.812, 7.459], [3.208, 7.812, 7.459], [3.226, 0.604, 7.486], [0.016, 5.83, 7.487], [3.254, 5.83, 7.487], [6.464, 0.604, 7.486], [0.05, 5.166, 9.317], [3.289, 5.166, 9.317], [3.194, 10.392, 9.317], [6.432, 10.392, 9.317], [0.106, 3.194, 9.342], [3.138, 8.419, 9.343], [3.345, 3.194, 9.342], [6.377, 8.419, 9.343], [1.71, 2.578, 10.295], [1.534, 7.803, 10.295], [4.948, 2.578, 10.295], [4.773, 7.803, 10.295], [1.583, 0.582, 10.313], [1.661, 5.808, 10.314], [4.822, 0.582, 10.313], [4.9, 5.808, 10.314], [2.099, 5.17, 12.075], [5.338, 5.17, 12.075], [1.148, 10.396, 12.074], [4.387, 10.396, 12.074], [2.235, 3.267, 12.063], [5.474, 3.267, 12.063], [1.013, 8.492, 12.064], [4.252, 8.492, 12.064], [5.696, 6.264, 13.572], [2.457, 6.264, 13.572], [0.792, 1.038, 13.572], [4.031, 1.038, 13.572], [2.412, 2.425, 13.844], [5.65, 2.425, 13.844], [0.838, 7.65, 13.844], [4.077, 7.65, 13.844], [4.045, 3.676, 14.824], [0.806, 3.676, 14.824], [5.682, 8.902, 14.826], [2.444, 8.902, 14.826], [4.045, 10.392, 15.376], [0.806, 10.392, 15.376], [5.682, 5.165, 15.378], [2.443, 5.165, 15.378], [4.058, 6.552, 16.103], [0.819, 6.552, 16.103], [2.431, 1.325, 16.104], [5.67, 1.325, 16.104], [2.434, 7.947, 16.83], [5.673, 7.947, 16.83], [4.054, 2.723, 16.831], [0.815, 2.723, 16.831], [5.673, 4.18, 17.416], [2.434, 4.18, 17.416], [0.816, 9.406, 17.417], [4.054, 9.406, 17.417], [4.055, 5.511, 18.204], [0.816, 5.511, 18.204], [5.672, 0.286, 18.205], [2.434, 0.286, 18.205], [0.814, 1.764, 18.828], [4.053, 1.764, 18.828], [2.436, 6.99, 18.827], [5.675, 6.99, 18.827], [5.674, 3.228, 19.524], [2.435, 3.228, 19.524], [0.815, 8.453, 19.529], [4.054, 8.453, 19.529], [2.433, 9.872, 20.238], [5.672, 9.872, 20.238], [4.056, 4.646, 20.239], [0.817, 4.646, 20.239], [0.813, 0.857, 20.855], [4.052, 0.857, 20.855], [2.437, 6.084, 20.855], [5.676, 6.084, 20.855], [4.053, 7.434, 21.624], [0.814, 7.434, 21.624], [5.675, 2.209, 21.623], [2.436, 2.209, 21.623], [2.432, 8.909, 22.21], [5.671, 8.909, 22.21], [4.057, 3.684, 22.21], [0.818, 3.684, 22.21]]}}], "notes_on_the_results": {"notes": ["in cell 1 one or more of the contact's atoms have at least four O neighbours, as in their oxide, which the mixed layer's thickness can miss; the barrier is that of this reacted interface", "in cell 1 the two interfaces together hold much more O than the semiconductor's formula gives, as the search could add and remove atoms; a real contact with less O to draw on could have another barrier", "at electron barriers under 0.37 eV the Fermi level is inside r²SCAN's own conduction band, whose electrons may hold the barrier up", "a negative interface energy may mean that the two crystals gain by reacting, or may come from where a free chemical potential was put in its range. The barrier is that of the arrangements found, and another search could give a different one", "the search could add or remove atoms at the chemical potentials given, as if from a reservoir, and the interface energy includes what that gained; had the two crystals been their only source, with pure elements left over, the same cells would give 0.86 J/m², or less if those elements reacted in turn"]}, "run_times": ["structure search with the learned potential PET-MAD, 2 runs (109 to 212 atoms): 399 to 814 s each on 16 vCPUs (AMD EPYC, Intel Xeon).", "r²SCAN relaxation in our DFT code, 2 runs (109 to 212 atoms): 116 to 386 s each on 16 vCPUs (AMD EPYC).", "r²SCAN single point in our DFT code (109 atoms): 501 s on 16 vCPUs (AMD EPYC).", "r²SCAN single point in our DFT code (212 atoms): 571 s on 16 vCPUs (Intel Xeon)."]}